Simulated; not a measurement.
{"formula": "Rb2NaYCl6", "space_group": "P2_1/c", "property": "effective masses", "method": {"name": "r²SCAN+rVV10 without spin–orbit coupling or phonons, as the bare bands' conductivity masses, averaged over each edge's carriers at 300 K", "program": "The DFT code and BoltzTraP2 26.3.1"}, "notes": ["A carrier's mass is the harmonic mean over directions.", "The distance to the next band is the least at one k-point, among the states within 0.1 eV of the edge.", "Spin–orbit coupling splits a degenerate valence top, and can make the holes' density-of-states mass lighter.", "Coordinates of k are in the reciprocal axes of the conventional cell.", "The remaining notes are on the crystal's structure and ground state.", "The gap of a halide in r²SCAN+rVV10 is typically 25 to 35% too narrow, by our tests."], "caution": "Some of these results are doubtful; see the notes after them.", "values": {"electron_mass_mₑ": 5.0, "electron_masses_by_direction_mₑ": {"at 10° from the normal to the ab plane": 3.6, "along b": 5.3, "at 10° from a": 7.2}, "electron_density_of_states_mass_mₑ": 5.1, "effective_density_of_conduction_states_at_300_K_per_cm3": 2.9e+20, "conduction_bottom_at": "Γ", "distance_to_the_next_conduction_band_eV": 0.0, "hole_mass_mₑ": 5.6, "hole_masses_by_direction_mₑ": {"normal to the ab plane": 3.9, "along b": 7.0, "along a": 7.1}, "hole_density_of_states_mass_mₑ": 10, "effective_density_of_valence_states_at_300_K_per_cm3": 8.5e+20, "valence_top_at": "zone-boundary point k = (0.5, 0.5, −0.5)", "distance_to_the_next_valence_band_eV": 0.0}, "structure": {"cell": {"a": 7.32, "b": 7.499, "c": 12.782, "beta": 124.66}, "sites": [["Rb", "4e", 0.2359, 0.0519, 0.7497], ["Na", "2a", 0, 0, 0], ["Y", "2d", 0.5, 0, 0.5], ["Cl", "4e", 0.1751, 0.2003, 0.4654], ["Cl", "4e", 0.2685, 0.7115, 0.467], ["Cl", "4e", 0.3209, 0.009, 0.2546]], "relaxed_in": "r²SCAN+rVV10", "starting_structure": "a calculated one from the Alexandria database"}, "ground_state": {"method": "r²SCAN+rVV10", "program": "dft", "energy_above_hull_meV_per_atom": 0, "magnetic_order": "none"}, "notes_on_the_results": {"notes": ["Two bands meet at the valence top, to within 5 meV.", "The remaining notes are on the crystal's structure and ground state.", "Learned potentials relaxed some other structures of this formula and put them higher, and DFT didn't calculate them, so one may still be lower."], "on_the_method": {"known_error": "We have no test on bands as narrow as its electrons' and holes', whose masses depend strongly on the functional, and whose real carriers often hop as small polarons."}}, "run_times": {"this_property": ["r²SCAN+rVV10 single point with band energies, 5 runs (20 atoms, 24 k-points): from 21 s (bands at 33 k-points) to 61 s (bands at 320 k-points) on 16 vCPUs (Intel Xeon), summing to 3.4 min.", "r²SCAN+rVV10 single point with band energies (20 atoms, 24 k-points, bands at 1 k-point): 16 s on 4 vCPUs (Intel Xeon).", "BoltzTraP2, band interpolation and Boltzmann transport (20 atoms, 21 bands, 487 irreducible k-points): 7 s on 4 vCPUs (Intel Xeon).", "Together these used 56 vCPU-minutes."]}}